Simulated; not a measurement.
{"formula": "SrMg3Ir", "space_group": "Pm-3m", "property": "optical response and colour of a metal", "method": {"name": "r²SCAN", "program": "dft", "known_error": "In our tests on 21 metals, its reflectance near 633 nm missed the measured one by 4 percentage points in the median, but by 19 to 28 in copper, TiN and AuAl₂, and in an earlier test by 38 in VN."}, "notes": ["The spectrum is that of independent particles, without local fields or spin–orbit coupling. The free electrons' damping isn't calculated, but taken as 0.1 eV. The transitions between bands are smeared by 0.1 eV, and their lifetimes, which would smooth peaks and dips, are left out.", "A reflectance is a flat surface's at normal incidence, and the colour is that of its mirror reflection in daylight. They and ε are means over polarisations. The film is free-standing and has that mean ε, and the sunlight is AM1.5G. The sphere is far smaller than the wavelength, and a value for a range is a mean over photon energy.", "The lowest plasmon is taken as the first energy at which ε₁ rises through zero with an ε₂ under 2, or under 5 if that zero is sharp. The strongest peak of energy loss can lie far higher. Over 8 eV ε₁ often grazes zero, so the plasmon can be many eV wide, and another zero could have counted. Its energy hasn't been tested against measurement."], "structure": {"cell": {"a": 5.06}, "sites": [["Sr", "1a", 0, 0, 0], ["Mg", "3c", 0, 0.5, 0.5], ["Ir", "1b", 0.5, 0.5, 0.5]], "relaxed_in": "r²SCAN", "starting_structure": "a calculated one from the Alexandria database"}, "values": {"unscreened_plasma_energy_of_free_electrons_eV": 4.74, "lowest_plasmon_eV": 9.45, "interband_onset_eV": null, "reflectance_percent": {"450 nm": 49, "550 nm": 40, "633 nm": 37, "650 nm": 35}, "permittivity_at_633_nm": {"ε1": 7.6, "ε2": 10}, "interband_ε2": {"0.5 eV": 2.8, "0.75 eV": 9.8, "1 eV": 5.3, "1.25 eV": 4.1, "1.5 eV": 3.9, "2 eV": 11, "3 eV": 12, "5 eV": 3.8}, "colour_CIELAB": {"L*": 69, "a*": 2, "b*": -9, "C*": 9}, "sunlight_absorbed_by_an_opaque_piece_percent": 51, "daylight_through_a_10_nm_film_percent": 36, "absorption_of_a_small_sphere_in_water_um2_per_um3": {"400 to 700 nm": 16, "700 to 1350 nm": 15}, "mean_interband_ε2_from_800_to_2500_nm": 5.5}, "ground_state": {"method": "r²SCAN", "program": "dft", "energy_above_hull_meV_per_atom": 40, "magnetic_order": "none"}, "notes_on_the_results": {"notes": ["The mean ε₁ first rises through zero at 1.47 eV, but with an ε₂ of 4.6 that is too damped to count as a plasmon. With such a loss a zero counts only if its width is under a fifth of its energy, and this one's width is 0.45 eV. The lowest zero that is sharp, or has little loss, is the plasmon at 9.45 eV.", "Up to 8 eV, the mean ε₂ of the transitions between bands has local peaks of 9.8 at 0.8 eV, 16 at 2.7 eV and 4.7 at 5.6 eV. It is already over 1 at 0.3 eV, the lowest energy that is looked at, so no onset is given. A clear window, in which it stays under 1 just above the plasmon, is looked for only where the plasmon lies under 5 eV.", "Between 0.5 and 5 eV, a small sphere of it in water absorbs with its most prominent peak at 1.34 eV, where its cross-section for each volume is 29 μm² per μm³ and ε is −2.8 + 4.9i. By 5 eV that cross-section has risen further, to 92. The sphere's plasmon needs ε₁ near −3.5 and a small ε₂."]}, "run_times": {"this_property": ["r²SCAN single point with independent-particle optics (5 atoms, 500 k-points, 76 bands, k·p interpolation between the k-points): 34 s on 4 vCPUs (Intel Xeon)."]}}